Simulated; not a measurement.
{"formula": "InGeF5", "space_group": "Immm", "property": "electronic permittivity and Born charges", "method": {"name": "HSE06 perturbation theory, with the ions held, on the structure from r²SCAN", "program": "dft", "known_error": "In our tests of HSE06 on 19 crystals without moments, the electronic permittivity was typically 2% from the measured one, and at worst 35% too low."}, "notes": ["The indices and the reflectance, at normal incidence, hold well below the gap and above the vibrations, and the polarisability is by Clausius and Mossotti's relation. A single permittivity is a mean over directions, and the single index and the reflectance follow from the mean electronic permittivity. The principal indices are listed lowest first, and the birefringence is their spread.", "Tensors have x along a and y in the plane of a and b, and a Born tensor is that of the atom at its site's listed position, with a row for each direction of the field. An element's sites are numbered in the structure's order.", "The remaining notes are on the crystal's structure and ground state.", "The gap of a halide in r²SCAN is typically 25 to 35% too narrow, by our tests."], "caution": "Some of these results are doubtful; see the notes after them.", "structure": {"cell": {"a": 4.098, "b": 6.768, "c": 8.292}, "sites": [["In", "2a", 0, 0, 0], ["Ge", "2c", 0.5, 0.5, 0], ["F", "2b", 0, 0.5, 0.5], ["F", "4g", 0, 0.307, 0], ["F", "4i", 0, 0, 0.2502]], "relaxed_in": "r²SCAN", "starting_structure": "a guess, made by putting other elements into a known structure and scaling its cell"}, "values": {"electronic_permittivity": 2.51, "refractive_index": 1.58, "principal_refractive_indices": [1.536, 1.597, 1.617], "birefringence": 0.081, "reflectance_below_the_gap": 0.051, "electronic_polarisability_Å3_per_formula_unit": 9.19, "electronic_permittivity_tensor": [[2.55, 0, 0], [0, 2.36, 0], [0, 0, 2.62]], "born_charges_e": [{"site": "In", "mean": 3.53, "tensor": [[3.28, 0, 0], [0, 3.63, 0], [0, 0, 3.67]]}, {"site": "Ge", "mean": 3.14, "tensor": [[3.58, 0, 0], [0, 1.82, 0], [0, 0, 4.02]]}, {"site": "F1", "mean": -1.24, "tensor": [[-1.98, 0, 0], [0, -0.98, 0], [0, 0, -0.76]]}, {"site": "F2", "mean": -1.4, "tensor": [[-1.91, 0, 0], [0, -1.7, 0], [0, 0, -0.58]]}, {"site": "F3", "mean": -1.32, "tensor": [[-0.53, 0, 0], [0, -0.54, 0], [0, 0, -2.88]]}]}, "ground_state": {"method": "r²SCAN", "program": "dft", "energy_above_hull_meV_per_atom": 145, "magnetic_order": "none"}, "notes_on_the_results": {"notes": ["Light that passes straight through the layers has indices of 1.597 and 1.617, which differ by 0.020.", "The structure's stability wasn't tested in HSE06. In r²SCAN a vibration at Γ is imaginary, at 206i cm⁻¹."]}, "run_times": {"this_property": ["HSE06 single point (7 atoms, 24 k-points): 6 s on 16 vCPUs (Intel Xeon).", "HSE06 DFPT permittivity and Born charges with their ground state (7 atoms, 24 k-points, further k-points of its own for the field's response): 39 s on 16 vCPUs (Intel Xeon).", "Together these used 12 vCPU-minutes."]}}